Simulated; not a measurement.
{"formula": "TaV2Ga2", "space_group": "C2/m", "property": "plasma frequency and Fermi velocity", "method": {"name": "r²SCAN", "program": "The DFT code and BoltzTraP2 26.3.1", "known_error": "In our tests on 28 metals, its plasma frequencies missed the measured ones by 13% in the median and were mostly too high, most of all in the magnets Fe and FeSn, at 1.7 and 2.6 times the measured."}, "notes": ["BoltzTraP2 interpolated the bands from 2130 irreducible k-points. The sums over the Fermi surface are at 300 K, without spin–orbit coupling. The plasma frequency is Drude's, unscreened. All electrons are taken to have one mean free path λ, which isn't calculated. Correlations that make electrons heavier are left out."], "values": {"plasma_frequency_eV": 3.38, "rms_fermi_velocity_1e5_m_per_s": 3.61, "resistivity_times_mean_free_path_1e-16_ohm_m2": 16.6, "lowest_plasma_frequency_eV": 2.69, "highest_plasma_frequency_eV": 3.72, "resistivity_times_mean_free_path_along_best_axis_1e-16_ohm_m2": 14.2, "resistivity_times_mean_free_path_along_worst_axis_1e-16_ohm_m2": 24.8}, "structure": {"cell": {"a": 8.975, "b": 3.417, "c": 6.569, "beta": 132.66}, "sites": [["Ta", "2a", 0, 0, 0], ["V", "4i", 0.4001, 0, 0.6133], ["Ga", "4i", 0.1853, 0, 0.7724]], "relaxed_in": "r²SCAN", "starting_structure": "a calculated one from the Alexandria database"}, "ground_state": {"method": "r²SCAN", "program": "dft", "energy_above_hull_meV_per_atom": 101, "magnetic_order": "none"}, "notes_on_the_results": {"notes": ["The plasma frequency is 3.72 eV at 5° from the normal to the ab plane, 3.64 along b and 2.69 at 5° from a, with a root mean square of 3.38. On their own k-mesh, these sums have 0.50 states per eV and atom at the Fermi level.", "The resistivity times λ is 24.8 × 10⁻¹⁶ Ω m² at 2° from a and 14.2 across that direction, with a harmonic mean of 16.6."]}, "run_times": {"this_property": ["r²SCAN single point with band energies, 3 runs (5 atoms, 648 k-points): from 15 s (bands at 275 k-points) to 22 s (bands at 320 k-points) on 4 vCPUs (Intel Xeon), summing to 55 s.", "r²SCAN single point with band energies, 2 runs (5 atoms, 648 k-points): 8 s (bands at 792 k-points) and 24 s (bands at 2,130 k-points) on 16 vCPUs (Intel Xeon).", "BoltzTraP2, band interpolation and Boltzmann transport, 3 runs (5 atoms, 4 bands): from 3 s (275 irreducible k-points) to 22 s (2,130 irreducible k-points) on 4 vCPUs (AMD EPYC), summing to 29 s.", "Together these used 14 vCPU-minutes."]}}